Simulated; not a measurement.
{"formula": "BaPdSi2", "space_group": "Pmmn", "property": "plasma frequency and Fermi velocity", "method": {"name": "r²SCAN", "program": "The DFT code and BoltzTraP2 26.3.1", "known_error": "In our tests on 28 metals, its plasma frequencies missed the measured ones by 13% in the median and were mostly too high, most of all in the magnets Fe and FeSn, at 1.7 and 2.6 times the measured."}, "notes": ["BoltzTraP2 interpolated the bands from 3536 irreducible k-points. The sums over the Fermi surface are at 300 K, without spin–orbit coupling. The plasma frequency is Drude's, unscreened. All electrons are taken to have one mean free path λ, which isn't calculated. Correlations that make electrons heavier are left out."], "values": {"plasma_frequency_eV": 3.95, "rms_fermi_velocity_1e5_m_per_s": 6.44, "resistivity_times_mean_free_path_1e-16_ohm_m2": 21.7, "lowest_plasma_frequency_eV": 0.98, "highest_plasma_frequency_eV": 4.99, "resistivity_times_mean_free_path_along_best_axis_1e-16_ohm_m2": 13.6, "resistivity_times_mean_free_path_along_worst_axis_1e-16_ohm_m2": 251}, "structure": {"origin_choice": 2, "cell": {"a": 4.19, "b": 6.725, "c": 6.485}, "sites": [["Ba", "2a", 0.25, 0.25, 0.1198], ["Pd", "2b", 0.25, 0.75, 0.4182], ["Si", "4e", 0.25, 0.0557, 0.6316]], "relaxed_in": "r²SCAN", "starting_structure": "a calculated one from the Open Quantum Materials Database"}, "ground_state": {"method": "r²SCAN", "program": "dft", "energy_above_hull_meV_per_atom": 20, "magnetic_order": "none"}, "notes_on_the_results": {"notes": ["The plasma frequency is 4.99 eV along a, 4.58 along b and 0.98 along c, with a root mean square of 3.95. On their own k-mesh, these sums have 0.33 states per eV and atom at the Fermi level.", "The resistivity times λ is 13.6 × 10⁻¹⁶ Ω m² along a, 16.4 along b and 251 along c, with a harmonic mean of 21.7."]}, "run_times": {"this_property": ["r²SCAN single point with band energies (8 atoms, 240 k-points, bands at 81 k-points): 18 s on 4 vCPUs (AMD EPYC).", "r²SCAN single point with band energies, 9 runs (8 atoms, 240 k-points): from 8 s (bands at 192 k-points) to 25 s (bands at 1,307 k-points) on 16 vCPUs, summing to 2.1 min.", "BoltzTraP2, band interpolation and Boltzmann transport, 4 runs (8 atoms, 5 bands): from 5 s (81 irreducible k-points) to 12 s (1,307 irreducible k-points) on 4 vCPUs (AMD EPYC), summing to 27 s.", "BoltzTraP2, band interpolation and Boltzmann transport (8 atoms, 5 bands, 3,536 irreducible k-points): 60 s on 32 vCPUs (AMD EPYC).", "Together these used 69 vCPU-minutes."]}}